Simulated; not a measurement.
{"formula": "Sc2HfFe", "space_group": "Cmcm", "property": "orbital make-up of the electronic states", "method": {"name": "r²SCAN, with Löwdin's projections of the states", "program": "our DFT code", "known_error": "In our tests on 61 crystals, our DFT code and VASP agreed within 0.05 eV on a centre and 1 point on a share nine times in ten, but another choice of orbitals often changes a share by 10 to 60% of itself, and typically moves a centre by 0.1 eV, or by 0.3 for an early metal's d and 0.7 for a metal's p."}, "notes": ["Our DFT code projects the states on free atoms' orbitals, made orthogonal by Löwdin's method, and our own script averages over energy, so counts and shares are approximate.", "A shell's centre is the mean energy of the middle 80% of its filled states, over all its element's atoms, and its marks are the means around their 10% and 90% points. Its count includes its share of the bonds, so a formally empty shell has one too.", "Energies are from the Fermi level, and states are counted down to −12 eV, or −17 for Sc 3d and Hf 5d. A shell may have gaps between its marks, so its centre is a mean and needn't be a level. Weight in a distant band can pull a mark far out, and the centre too.", "Densities of states are of both spins, and are converged to about 5%, except beside narrow peaks and in dips. Those at the Fermi level are averaged over about 0.1 eV, so beside a steep edge they take in its tail.", "The rest of the states lies in shells that aren't named, such as most elements' outer s, or in no orbital, as between the atoms. Most metals' empty p shells aren't projected on, so their neighbours' counts and shares take in part of that weight.", "The d shell of Sc is wide enough to take in part of the neighbours' states, so its weight in the filled states and at the Fermi level can be too high.", "These states are calculated without spin–orbit coupling, which would split Hf 5d.", "The remaining notes are on the crystal's structure and ground state.", "r²SCAN puts the magnetic metals Cr, Fe and Co too low in energy beside many of their compounds, so one that has been made can seem unstable, most of all where that element is among its competing phases.", "r²SCAN can give a metal moments that are too large, or that the real one lacks, and can choose the wrong order."], "values": {"filled_shells": {"Sc 3d": {"electrons_per_atom": 1.9, "centre_eV": -1.36, "lower_mark_eV": -3.0, "upper_mark_eV": -0.3}, "Hf 5d": {"electrons_per_atom": 3.2, "centre_eV": -1.49, "lower_mark_eV": -3.0, "upper_mark_eV": -0.3}, "Fe 3d": {"electrons_per_atom": 6.9, "centre_eV": -2.0, "lower_mark_eV": -2.9, "upper_mark_eV": -0.7}}, "states_at_the_fermi_level_per_eV_per_atom": 0.83, "mean_states_per_eV_per_atom_in_ranges_from_the_fermi_level": {"−1.5 to 0 eV": 1.13, "−0.3 to 0 eV": 0.78, "0 to 0.3 eV": 0.83, "0 to 1.5 eV": 1.12}, "shares_at_the_fermi_level_percent": {"Sc 3d": 35, "Hf 5d": 32, "Fe 3d": 12, "the rest": 21}, "states_at_the_fermi_level_per_eV_per_atom_of_its_element": {"Sc 3d": 0.59, "Hf 5d": 1.06, "Fe 3d": 0.41}}, "structure": {"cell": {"a": 3.407, "b": 11.068, "c": 8.517}, "sites": [["Sc", "8f", 0, 0.1377, 0.0628], ["Hf", "4c", 0, 0.4337, 0.25], ["Fe", "4c", 0, 0.7615, 0.25]], "relaxed_in": "r²SCAN", "starting_structure": "a calculated one from the Alexandria database"}, "ground_state": {"method": "r²SCAN", "program": "our DFT code", "energy_above_hull_meV_per_atom": 128, "magnetic_order": "antiferromagnetic"}, "notes_on_the_results": {"notes": ["Within 1.5 eV of the Fermi level the density of states, per eV and atom and averaged over about 0.1 eV, is highest (1.62) at −0.40 eV. Within 1.5 eV of the Fermi level it is lowest (0.74) at −0.15 eV."]}, "run_times": {"this_property": ["Our DFT code, r²SCAN single point with density of states (8 atoms, 484 k-points, 3,200-point k-mesh for the density of states, spin-polarised): 2.0 min on 16 vCPUs (AMD EPYC)."]}}